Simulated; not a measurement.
{"formula": "Ag2In2SeS3", "space_group": "C2", "property": "point defect", "of": {"defect": "Sm on Ag's site"}, "method": {"name": "HSE06 supercell at one k-point, with the atoms held where r²SCAN+rVV10 left them after a search in PBEsol, and corrected for its size, with the 4f electrons of Sm held in the core, as many as Sm³⁺ has", "program": "VASP 6.6.1, with our DFT code for the band gap and the permittivities, and pydefect 0.10.1 for the correction", "known_error": "This sort of defect wasn't checked systematically, but donors' levels deeper than 0.1 eV were 0.3 eV from measured ones on average, and anion vacancies' 0.5 eV; any level at which the 4f shell of Sm gains or loses an electron is missing, and so is any charge that needs one."}, "notes": ["Charges from +2 to 0 were calculated, in a supercell of 48 atoms whose images lie 10.9 Å apart. There, at one mean-value k-point, away from Γ, VASP relaxed ten defect structures with PBEsol, and then, with r²SCAN+rVV10, the best at each charge that the defect held. A relaxation stops, often at its first step in the second functional, once it is predicted to gain under 4 meV more in the first or 8 meV in the second, and that gain is counted. One that runs out of steps may have up to 50 meV left. The size correction (after Kumagai and Oba) uses a static permittivity of 9.8 to 10.5 by axis.", "Only the nearest neighbours are listed, so longer bonds may be left out.", "A shallow level's depth isn't the hybrid's own, since the model takes its mass and permittivity from the study in r²SCAN.", "The remaining notes are on the crystal's structure and ground state.", "r²SCAN+rVV10 puts Cu's and Ag's filled d levels too high, so such a compound's gap is typically 0.6 to 1.1 eV too narrow, and can close."], "caution": "Some of these results are doubtful; see the notes after them.", "structure": {"cell": {"a": 12.827, "b": 5.879, "c": 5.974, "beta": 117.4}, "sites": [["Ag", "4c", 0.1346, 0, 0.8647], ["In", "4c", 0.1251, 0.4866, 0.377], ["Se", "2a", 0, 0.7459, 0], ["S", "2b", 0, 0.2502, 0.5], ["S", "4c", 0.2479, 0.2338, 0.2631]], "relaxed_in": "r²SCAN+rVV10", "starting_structure": "a calculated one from the Open Quantum Materials Database"}, "values": {"host_band_gap_eV": 1.34, "stable_charges": [2, 1, 0], "further_charges_may_be_stable": true, "transition_levels": [{"charges": "+2/+1", "above_valence_band_eV": 1.27, "below_conduction_band_eV": 0.07, "kind": "shallow donor"}, {"charges": "+1/0", "above_valence_band_eV": 1.33, "below_conduction_band_eV": 0.02, "kind": "shallow donor"}]}, "ground_state": {"method": "r²SCAN+rVV10", "program": "our DFT code", "energy_above_hull_meV_per_atom": 7, "magnetic_order": "none"}, "notes_on_the_results": {"notes": ["VASP then ran HSE06 on two of the defect's structures and on the perfect cell, with the atoms held. Those are the states that were stable in r²SCAN or might become so, and the hybrid hasn't tested any other charge. The valence-band top is the perfect cell's highest level, moved by r²SCAN's step from its k-point to the true top, and the gap of 1.3 eV is HSE06's by our DFT code.", "As the Fermi level rises through the gap, the defect's charge goes from +2 to +1, then 0. (+2/+1) is shallow: no deeper state of its electron was found, and a hydrogen-like model with a calculated band mass of 0.13 free-electron masses binds it by roughly 0.072 eV. (+1/0) is shallow: no deeper state of its electron was found, and a hydrogen-like model with a calculated band mass of 0.13 free-electron masses binds it by roughly 0.018 eV. No negative state was found to be stable in the gap.", "Counting from the valence-band top, the study from r²SCAN+rVV10's energies, in the same gap, has (+2/+1) shallow, about 0.072 eV from the conduction-band bottom by a hydrogen-like model; (+1/0) shallow, about 0.018 eV from the conduction-band bottom by a hydrogen-like model.", "At a charge of +2, it has 3 S at 2.66 Å and 1 Se at 2.79 Å, where Ag had 3 S at 2.53 Å and 1 Se at 2.67 Å.", "In HSE06 some of the charge is in a band at a charge of +1, so that state is left out.", "The 4f electrons of Sm are held in the core, so any band edge, level or trapping that they would bring is left out. No run was made at a negative charge, since the search stops where PBEsol shows no level of the defect's own for more electrons, so such a state isn't ruled out.", "These further numbers aren't settled. A state at a charge of +1 isn't counted, since some of the charge is in a band. If it is counted, then by HSE06's own states, at +2 and +1, (+2/+1) lies 0.37 eV inside the conduction band. The energy of so spread an electron depends on the cell. At its one k-point, the perfect crystal's lowest empty level lies 0.95 eV above the conduction-band bottom, and the electron gains up to 0.11 eV by exchange with itself."]}, "run_times": {"this_property": ["Our DFT code, r²SCAN single point, 2 runs (8 atoms): 11 s (48 k-points) and 28 s (200 k-points) on 4 vCPUs (AMD EPYC).", "Our DFT code, r²SCAN single point with band energies (8 atoms, 128 k-points, bands at 194 k-points): 14 s on 16 vCPUs (AMD EPYC).", "Our DFT code, r²SCAN single point with band energies, 2 runs (8 atoms): 16 s (128 k-points, bands at 5 k-points) and 19 s (5×5×5 k-mesh, bands at 4 k-points) on 4 vCPUs (AMD EPYC).", "Our DFT code, HSE06 single point with band energies (8 atoms, 75 k-points, bands at 1 k-point): 1.7 min on 16 vCPUs (AMD EPYC).", "Our DFT code, r²SCAN DFPT Γ-point phonons, permittivity and Born charges with their ground state (8 atoms, 200 k-points, further k-points of its own for the field's response): 1.9 min on 16 vCPUs (AMD EPYC).", "pydefect, finite-size charge corrections, 11 runs: 2 to 3 s each on 4 vCPUs (AMD EPYC), summing to 30 s.", "Its runs, timed or not, include those on the perfect crystal, and the semilocal search for the defect's structures."]}}